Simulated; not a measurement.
{"formula": "Zr6TaIn5", "space_group": "Cmmm", "property": "optical response and colour of a metal", "method": {"name": "r²SCAN", "program": "dft", "known_error": "In our tests on 21 metals, its reflectance near 633 nm missed the measured one by 4 percentage points in the median, but by 19 to 28 in copper, TiN and AuAl₂, and in an earlier test by 38 in VN."}, "notes": ["The spectrum is that of independent particles, without local fields or spin–orbit coupling. The free electrons' damping isn't calculated, but taken as 0.1 eV. The transitions between bands are smeared by 0.1 eV, and their lifetimes, which would smooth peaks and dips, are left out.", "A reflectance is a flat surface's at normal incidence, and the colour is that of its mirror reflection in daylight. They and ε are means over polarisations. The film is free-standing and has that mean ε, and the sunlight is AM1.5G. The sphere is far smaller than the wavelength, and a value for a range is a mean over photon energy.", "The lowest plasmon is taken as the first energy at which ε₁ rises through zero with an ε₂ under 2, or under 5 if that zero is sharp. The strongest peak of energy loss can lie far higher. Over 8 eV ε₁ often grazes zero, so the plasmon can be many eV wide, and another zero could have counted. Its energy hasn't been tested against measurement."], "values": {"unscreened_plasma_energy_of_free_electrons_eV": 2.58, "least_unscreened_plasma_energy_over_polarisations_eV": 2.2, "polarisation_of_plasmon_and_onset": "along b", "lowest_plasmon_eV": 14.54, "interband_onset_eV": null, "reflectance_percent": {"450 nm": 50, "550 nm": 52, "633 nm": 52, "650 nm": 52}, "permittivity_at_633_nm": {"ε1": 3.5, "ε2": 21}, "interband_ε2": {"0.5 eV": 72, "0.75 eV": 44, "1 eV": 33, "1.25 eV": 28, "1.5 eV": 24, "2 eV": 21, "3 eV": 15, "5 eV": 9.9}, "colour_CIELAB": {"L*": 77, "a*": -1, "b*": 1, "C*": 2}, "sunlight_absorbed_by_an_opaque_piece_percent": 44, "daylight_through_a_10_nm_film_percent": 22, "width_of_hyperbolic_range_eV": 0.0, "absorption_of_a_small_sphere_in_water_um2_per_um3": {"400 to 700 nm": 13, "700 to 1350 nm": 5.2}, "mean_interband_ε2_from_800_to_2500_nm": 37}, "structure": {"cell": {"a": 4.506, "b": 13.812, "c": 8.384}, "sites": [["Zr", "4k", 0, 0, 0.2415], ["Zr", "8n", 0, 0.3349, 0.241], ["Ta", "2b", 0.5, 0, 0], ["In", "2c", 0.5, 0, 0.5], ["In", "4i", 0, 0.1602, 0], ["In", "4j", 0, 0.1689, 0.5]], "relaxed_in": "r²SCAN", "starting_structure": "a calculated one from the Alexandria database"}, "ground_state": {"method": "r²SCAN", "program": "dft", "energy_above_hull_meV_per_atom": 51, "magnetic_order": "none"}, "notes_on_the_results": {"notes": ["The free electrons' plasma energy is 2.58 eV (2.7 along a, 2.8 along b and 2.2 along c). The plasmon is given for light polarised along b, where the crystal conducts best. That polarisation's ε₁ first rises through zero at 1.12 eV, but with an ε₂ of 30 that is too damped to count as a plasmon. The lowest zero that is sharp, or has little loss, is the plasmon at 14.54 eV.", "For light polarised along b, the ε₂ of the transitions between bands is already over 1 at 0.3 eV, the lowest energy that is looked at, so no onset is given. A clear window, in which it stays under 1 just above the plasmon, is looked for only where the plasmon lies under 5 eV.", "At 633 nm, depending on the polarisation, it reflects 50% along a, 54% along b and 52% along c, a contrast of 4 points.", "The absorption of a small sphere of it in water has no strong, clear peak between 0.5 and 5 eV, but rises to 51 μm² per μm³ by 5 eV. The sphere's plasmon needs ε₁ near −3.5 and a small ε₂.", "From 2.34 eV to 3.02 eV, ε₁ is negative for one polarisation and positive for another, and that is the widest of several such stretches. But to count as hyperbolic it has to be larger in size than ε₂ in both, and no such range is 0.05 eV wide. Within that stretch it comes nearest at 2.64 eV, where ε is 3.1 + 18i along a, 1.7 + 17i along b and −2.7 + 16i along c."]}, "run_times": {"this_property": ["r²SCAN single point with independent-particle optics (12 atoms, 240 k-points, 60-point k-mesh for the optics, 186 bands, k·p interpolation between the k-points): 2.0 min on 4 vCPUs (AMD EPYC)."]}}